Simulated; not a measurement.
{"formula": "ZnTi2O2(PO4)2", "space_group": "Fdd2", "property": "effective masses", "method": {"name": "r²SCAN without spin–orbit coupling or phonons, as the bare bands' conductivity masses, averaged over each edge's carriers at 300 K", "program": "The DFT code and BoltzTraP2 26.3.1"}, "notes": ["A carrier's mass is the harmonic mean over directions.", "The distance to the next band is the least at one k-point, among the states within 0.1 eV of the edge.", "Values are capped at 50 mₑ. A heavier mass is only rough, and the interpolation's noise can make it far too light.", "Coordinates of k are in the reciprocal axes of the conventional cell.", "The remaining notes are on the crystal's structure and ground state.", "In a wide-gap oxide of Ti, V, Nb, Ta, Mo or W, the gap in r²SCAN is typically 0 to 15% below the measured edge of absorption, by our tests."], "caution": "Some of these results are doubtful; see the notes after them.", "structure": {"cell": {"a": 11.137, "b": 17.217, "c": 7.413}, "sites": [["Zn", "8a", 0, 0, 0], ["Ti", "16b", 0.1215, 0.1589, 0.6018], ["P", "16b", 0.0135, 0.1861, 0.0148], ["O", "16b", 0.0108, 0.1036, 0.486], ["O", "16b", 0.0166, 0.3895, 0.6187], ["O", "16b", 0.0293, 0.1642, 0.8162], ["O", "16b", 0.1007, 0.2599, 0.5187], ["O", "16b", 0.1167, 0.2321, 0.089]], "relaxed_in": "r²SCAN", "starting_structure": "a calculated one from the Alexandria database"}, "values": {"electron_mass_mₑ": 10, "electron_masses_by_direction_mₑ": {"along c": 7.1, "along a": 7.4, "along b": "over 50"}, "electron_density_of_states_mass_mₑ": 19, "effective_density_of_conduction_states_at_300_K_per_cm3": 2.1e+21, "conduction_bottom_at": "zone-boundary point k = (0.5, 0.5, 0.5)", "distance_to_the_next_conduction_band_eV": 0.0, "hole_mass_mₑ": 3.6, "hole_masses_by_direction_mₑ": {"along c": 1.4, "along a": 8.8, "along b": "over 50"}, "hole_density_of_states_mass_mₑ": 8.9, "effective_density_of_valence_states_at_300_K_per_cm3": 6.7e+20, "valence_top_at": "zone-boundary point k = (0.5, 0.5, 0.5)", "distance_to_the_next_valence_band_eV": 0.0}, "ground_state": {"method": "r²SCAN", "program": "dft", "energy_above_hull_meV_per_atom": 82, "magnetic_order": "none"}, "notes_on_the_results": {"notes": ["Electrons, whose edge lies at the zone-boundary point k = (0.5, 0.5, 0.5): 7.11 mₑ along c, 7.41 along a and 79 along b, with a harmonic mean of 10.4. Their density-of-states mass, with all bands and valleys, is 19.1 mₑ. At the edge's own wavevector, the next band lies 0.06 eV higher. Among the states within 0.1 eV of the edge, that vertical distance falls to zero.", "Holes, whose edge lies at the zone-boundary point k = (0.5, 0.5, 0.5): 1.40 mₑ along c, 8.84 along a and 310 along b, with a harmonic mean of 3.62. Their density-of-states mass, with all bands and valleys, is 8.93 mₑ. At the edge's own wavevector, the next band lies 0.15 eV lower. Among the states within 0.1 eV of the edge, that vertical distance falls to zero."], "on_the_method": {"known_error": "We have no test on bands as narrow as its electrons' and holes', whose masses depend strongly on the functional, and whose real carriers often hop as small polarons."}}, "run_times": {"this_property": ["r²SCAN single point with band energies, 5 runs (30 atoms, 32 k-points): from 19 s (bands at 33 k-points) to 77 s (bands at 320 k-points) on 16 vCPUs (AMD EPYC), summing to 4.3 min.", "r²SCAN single point with band energies (30 atoms, 32 k-points, bands at 1 k-point): 19 s on 4 vCPUs (AMD EPYC).", "BoltzTraP2, band interpolation and Boltzmann transport (30 atoms, 16 bands, 344 irreducible k-points): 6 s on 4 vCPUs (AMD EPYC).", "Together these used 71 vCPU-minutes."]}}